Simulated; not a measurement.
{"material": "amorphous Y₀.₆Nb₀.₄O₁.₁₆N₀.₅ on GaN", "family": "amorphous insulators on GaN and silicon carbide", "design": {"channel": "GaN", "host": "Y", "guest": "Nb", "share": 0.4, "nitrogen": 0.3}, "what": "one cell of amorphous Y₀.₆Nb₀.₄O₁.₁₆N₀.₅", "formula": "Nb16Y24N20O46", "method": "Quenched from the melt with the learned potential PET-MAD, which also gave the vibrations, and relaxed with its cell in r²SCAN (our DFT code). The gap with vibrations is from one snapshot, so its difference from the gap at rest is noisy. A gap is at Γ. It passes over one filled level for every 20 anions, and up to as many empty ones that are spread over fewer than ten atoms. The optical permittivity is from r²SCAN in VASP.", "check_against_measurements": {"summary": "Barriers for holes were compared with 18 photoemission values from three groups, mostly of simple oxides on GaN. A change of insulator within one group's values was 0.63 eV off, against 1.03 eV for predicting no change, but among the metal oxides alone it was hardly better than predicting no change. Barriers for electrons failed the same check (1.6 eV off, no better than no change), and oxynitrides, the interface's own dipole and the other properties are unchecked.", "properties": {"barrier for holes": {"bar": "missed, with an error in a change of 0.63 eV, where 0.5 was allowed and predicting no change gives 1.03", "least_change_taken_as_resolved": "0.65 eV"}}, "failed": {"barrier for electrons": "an error in a change of 1.63 eV, against a bar of 0.50 and 1.60 for predicting no change"}}, "known_limit": "Against 12 measured cases on GaN and SiC, ten of this method's conduction edges were within about 0.8 eV, as often high as low. MgO's was about 3 eV too low, and that of an oxide of Al and Ti 1.5 eV too high. So a change in the barrier for electrons between insulators was no better than predicting none.", "caveats": ["By our own rule, a cell is partly crystallised if its cations' strongest Bragg peak is over half a perfect crystal's. Glassy ones have 0.15 to 0.4 of it, and some lie between.", "The hybrid's gaps of these glasses can miss those of real films by about 2 eV either way. Silica's is 9.9 eV against a measured 8.9 (Afanas'ev and Stesmans, 2000), and MgO's barriers on GaN are 2.3 eV for holes and 0.1 for electrons, against a measured 1.2 and 2.8 (Supardan and colleagues, 2019)."], "quench_ps": 13.8, "partly_crystallised": false, "density_g_cm3": 5.009, "optical_permittivity_zz": 4.916, "gap_ev": {"r2scan": 2.858, "hse06": 3.679, "dielectric_dependent_pbe0": 4.069, "dielectric_dependent_pbe0_with_vibrations": 3.998}, "cations": {"Nb": {"anions_around": 5.25, "median_bond_angstrom": 1.984}, "Y": {"anions_around": 6.458, "median_bond_angstrom": 2.32}}, "largest_force_left_ev_angstrom": 0.027, "structure_from_learned_potential": {"lattice_angstrom": [[11.57, 0.0, 0.0], [0.0, 11.57, 0.0], [0.0, 0.0, 11.57]], "sites_fractional": [["O", 0.3826, 0.9332, 0.9268], ["Nb", 0.0033, 0.6808, 0.4485], ["Y", 0.0779, 0.932, 0.0674], ["Y", 0.7112, 0.1363, 0.463], ["Nb", 0.7811, 0.9974, 0.7725], ["Nb", 0.4265, 0.3287, 0.0885], ["O", 0.7226, 0.207, 0.1069], ["O", 0.1378, 0.5314, 0.1373], ["O", 0.0158, 0.6767, 0.7546], ["N", 0.0217, 0.6006, 0.3025], ["O", 0.5301, 0.7443, 0.3076], ["O", 0.7819, 0.8445, 0.8218], ["Y", 0.9061, 0.1638, 0.0587], ["Y", 0.3709, 0.8595, 0.1085], ["N", 0.6111, 0.6172, 0.0842], ["Y", 0.7559, 0.754, 0.9973], ["Nb", 0.5343, 0.8974, 0.8824], ["Y", 0.8681, 0.455, 0.9135], ["Nb", 0.2216, 0.9241, 0.7447], ["Nb", 0.9331, 0.3894, 0.5577], ["O", 0.7535, 0.6088, 0.8662], ["O", 0.5473, 0.8031, 0.5399], ["O", 0.0881, 0.0891, 0.4981], ["N", 0.9967, 0.84, 0.3879], ["N", 0.5579, 0.3833, 0.5338], ["Nb", 0.0858, 0.6951, 0.8956], ["Y", 0.499, 0.9288, 0.3944], ["N", 0.6395, 0.5435, 0.3406], ["O", 0.105, 0.03, 0.2683], ["Y", 0.1229, 0.491, 0.7265], ["N", 0.237, 0.085, 0.7487], ["O", 0.0501, 0.5148, 0.9062], ["Y", 0.7056, 0.3882, 0.1658], ["O", 0.3833, 0.231, 0.5745], ["O", 0.4129, 0.4427, 0.9733], ["Y", 0.1249, 0.3774, 0.2653], ["N", 0.1929, 0.807, 0.2012], ["Y", 0.839, 0.9054, 0.2791], ["Y", 0.2164, 0.4512, 0.9812], ["N", 0.1871, 0.7133, 0.4198], ["O", 0.5385, 0.7351, 0.8374], ["O", 0.1974, 0.3081, 0.8635], ["N", 0.2693, 0.2961, 0.12], ["Y", 0.4056, 0.3769, 0.3908], ["Y", 0.6317, 0.2136, 0.9061], ["O", 0.8968, 0.9778, 0.12], ["N", 0.8801, 0.0672, 0.3926], ["O", 0.5121, 0.2595, 0.7603], ["N", 0.9803, 0.7274, 0.0217], ["Y", 0.9571, 0.9511, 0.5602], ["O", 0.449, 0.9943, 0.2165], ["O", 0.0019, 0.237, 0.214], ["O", 0.8942, 0.7543, 0.5589], ["N", 0.2628, 0.5048, 0.3458], ["O", 0.8027, 0.2971, 0.5575], ["O", 0.669, 0.5952, 0.5746], ["O", 0.2349, 0.6293, 0.9038], ["Nb", 0.2081, 0.6362, 0.2494], ["O", 0.0767, 0.0989, 0.9733], ["Nb", 0.7046, 0.4407, 0.4531], ["Y", 0.6099, 0.0531, 0.1402], ["O", 0.0312, 0.3073, 0.4323], ["O", 0.2879, 0.4211, 0.589], ["O", 0.9283, 0.2837, 0.9161], ["Y", 0.8237, 0.643, 0.6884], ["N", 0.866, 0.4898, 0.1121], ["O", 0.0659, 0.3172, 0.6592], ["O", 0.7885, 0.1029, 0.8979], ["O", 0.947, 0.0288, 0.7414], ["O", 0.2538, 0.0099, 0.0901], ["O", 0.3768, 0.8897, 0.6964], ["Nb", 0.2548, 0.5828, 0.5075], ["Y", 0.5694, 0.5428, 0.9021], ["Y", 0.1996, 0.2319, 0.5533], ["Y", 0.4332, 0.7027, 0.6818], ["O", 0.3627, 0.6534, 0.1672], ["N", 0.301, 0.9623, 0.394], ["O", 0.2563, 0.2571, 0.3634], ["O", 0.9109, 0.4696, 0.7099], ["N", 0.5996, 0.0233, 0.7931], ["N", 0.864, 0.5132, 0.4763], ["O", 0.7136, 0.3129, 0.3475], ["O", 0.4704, 0.5141, 0.739], ["N", 0.4806, 0.1818, 0.0315], ["Nb", 0.9384, 0.625, 0.1577], ["Nb", 0.5204, 0.5956, 0.2081], ["Nb", 0.1697, 0.8786, 0.3529], ["Y", 0.2902, 0.1026, 0.2495], ["N", 0.607, 0.8911, 0.0279], ["O", 0.0839, 0.541, 0.5435], ["O", 0.1296, 0.8865, 0.624], ["O", 0.7701, 0.0131, 0.6067], ["N", 0.4277, 0.5975, 0.4972], ["O", 0.8167, 0.7321, 0.1912], ["Nb", 0.5702, 0.6629, 0.4585], ["Nb", 0.4537, 0.3711, 0.6551], ["N", 0.4997, 0.415, 0.216], ["O", 0.5429, 0.0703, 0.5073], ["Nb", 0.0124, 0.1432, 0.3582], ["Y", 0.2729, 0.1395, 0.9512], ["Y", 0.453, 0.0801, 0.6677], ["Y", 0.0425, 0.1886, 0.8069], ["O", 0.2563, 0.6447, 0.6615], ["O", 0.67, 0.9948, 0.312], ["O", 0.6746, 0.3911, 0.9558], ["O", 0.1454, 0.8601, 0.8873]]}, "structure_after_r2scan": {"lattice_angstrom": [[11.562, -0.241, 0.095], [-0.241, 11.18, -0.23], [0.095, -0.23, 11.902]], "sites_fractional": [["O", 0.3957, 0.9343, 0.9321], ["Nb", 0.9918, 0.6842, 0.4477], ["Y", 0.0651, 0.9351, 0.0865], ["Y", 0.7038, 0.1438, 0.4619], ["Nb", 0.7832, 0.9976, 0.7658], ["Nb", 0.4195, 0.3307, 0.0855], ["O", 0.7192, 0.2065, 0.0994], ["O", 0.1403, 0.5366, 0.142], ["O", 0.0184, 0.6867, 0.765], ["N", 0.0201, 0.5905, 0.3039], ["O", 0.5641, 0.7506, 0.3177], ["O", 0.786, 0.8407, 0.8133], ["Y", 0.9031, 0.1659, 0.0492], ["Y", 0.3433, 0.83, 0.0888], ["N", 0.6125, 0.6214, 0.087], ["Y", 0.7715, 0.7606, 0.003], ["Nb", 0.5453, 0.8923, 0.8892], ["Y", 0.8739, 0.4568, 0.913], ["Nb", 0.2025, 0.9158, 0.7237], ["Nb", 0.9379, 0.394, 0.5587], ["O", 0.7603, 0.6106, 0.8737], ["O", 0.5469, 0.819, 0.5431], ["O", 0.088, 0.0713, 0.4707], ["N", 0.9701, 0.8295, 0.3799], ["N", 0.561, 0.3689, 0.5293], ["Nb", 0.0908, 0.7053, 0.9041], ["Y", 0.4937, 0.9278, 0.386], ["N", 0.6343, 0.5395, 0.3491], ["O", 0.1051, 0.0294, 0.2656], ["Y", 0.129, 0.4759, 0.7276], ["N", 0.2289, 0.0756, 0.7548], ["O", 0.0669, 0.5264, 0.9023], ["Y", 0.705, 0.3895, 0.1662], ["O", 0.3702, 0.2076, 0.6028], ["O", 0.415, 0.446, 0.9738], ["Y", 0.1326, 0.3756, 0.257], ["N", 0.1868, 0.8127, 0.2272], ["Y", 0.8149, 0.9013, 0.2766], ["Y", 0.2228, 0.4664, 0.9835], ["N", 0.1738, 0.7222, 0.433], ["O", 0.5359, 0.7266, 0.8398], ["O", 0.1986, 0.3382, 0.8401], ["N", 0.2598, 0.2965, 0.1095], ["Y", 0.4151, 0.4011, 0.3923], ["Y", 0.6286, 0.2065, 0.905], ["O", 0.882, 0.9753, 0.1231], ["N", 0.8701, 0.0662, 0.3917], ["O", 0.5246, 0.2522, 0.756], ["N", 0.9862, 0.7369, 0.0266], ["Y", 0.9413, 0.9566, 0.5511], ["O", 0.437, 0.9706, 0.2091], ["O", 0.9955, 0.2315, 0.208], ["O", 0.9018, 0.7611, 0.5743], ["N", 0.2592, 0.5099, 0.3547], ["O", 0.8014, 0.3011, 0.552], ["O", 0.6689, 0.604, 0.579], ["O", 0.2445, 0.6768, 0.9623], ["Nb", 0.1991, 0.6498, 0.2644], ["O", 0.0741, 0.0936, 0.9752], ["Nb", 0.7064, 0.4429, 0.4536], ["Y", 0.5976, 0.0538, 0.1399], ["O", 0.0322, 0.3026, 0.4255], ["O", 0.302, 0.4109, 0.5701], ["O", 0.9488, 0.2909, 0.9206], ["Y", 0.8319, 0.6513, 0.7007], ["N", 0.8733, 0.4847, 0.1071], ["O", 0.0626, 0.2997, 0.6465], ["O", 0.7959, 0.1135, 0.8851], ["O", 0.951, 0.0267, 0.7304], ["O", 0.2467, 0.9958, 0.086], ["O", 0.3597, 0.877, 0.6945], ["Nb", 0.2439, 0.5833, 0.5054], ["Y", 0.575, 0.5387, 0.9018], ["Y", 0.2041, 0.2269, 0.5341], ["Y", 0.4316, 0.691, 0.6861], ["O", 0.3688, 0.6604, 0.188], ["N", 0.3019, 0.9797, 0.4026], ["O", 0.2712, 0.2581, 0.3552], ["O", 0.9154, 0.4658, 0.7122], ["N", 0.6031, 0.0155, 0.7925], ["N", 0.8683, 0.5212, 0.4829], ["O", 0.7216, 0.315, 0.342], ["O", 0.4714, 0.5027, 0.7408], ["N", 0.4736, 0.1781, 0.0325], ["Nb", 0.9478, 0.622, 0.1603], ["Nb", 0.5267, 0.6048, 0.2125], ["Nb", 0.1611, 0.9052, 0.3914], ["Y", 0.293, 0.0952, 0.241], ["N", 0.6288, 0.8985, 0.0225], ["O", 0.087, 0.5217, 0.545], ["O", 0.127, 0.8935, 0.5836], ["O", 0.7648, 0.0213, 0.6081], ["N", 0.424, 0.6078, 0.4975], ["O", 0.8209, 0.7242, 0.1873], ["Nb", 0.5738, 0.6714, 0.469], ["Nb", 0.4561, 0.3549, 0.6517], ["N", 0.4973, 0.4169, 0.2114], ["O", 0.5381, 0.0705, 0.5062], ["Nb", 0.0014, 0.1454, 0.3469], ["Y", 0.2766, 0.1093, 0.9506], ["Y", 0.4584, 0.0585, 0.6671], ["Y", 0.0552, 0.188, 0.8069], ["O", 0.2546, 0.6281, 0.673], ["O", 0.6566, 0.0082, 0.3077], ["O", 0.6816, 0.3899, 0.9524], ["O", 0.1479, 0.871, 0.8739]]}, "run_times": ["r²SCAN and HSE06 on the channel's crystal in our DFT code (4 atoms): 11 s on 16 vCPUs (Intel Xeon).", "melt, quench and vibrations of the glass with PET-MAD, 6 runs (106 atoms): 1,191 to 1,724 s each on 4 vCPUs (Intel Xeon).", "r²SCAN relaxation of the glass in our DFT code, 6 runs (106 atoms): 295 to 851 s each on 16 vCPUs (AMD EPYC, Intel Xeon).", "levels of the glass in our DFT code, once with HSE06 and twice with dielectric-dependent PBE0, 6 runs (106 atoms): 258 to 482 s each on 16 vCPUs (AMD EPYC, Intel Xeon).", "melt and quench of the insulator on the channel with PET-MAD, 10 runs (282 atoms): 883 to 2,421 s each on 16 vCPUs (AMD EPYC, Intel Xeon).", "r²SCAN relaxation of the stack in our DFT code, 10 runs (372 atoms): 315 to 1,817 s each on 16 vCPUs (AMD EPYC, Intel Xeon)."]}